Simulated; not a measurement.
{"formula": "Sr3Cu2Au4", "space_group": "C2/m", "property": "optical response and colour of a metal", "method": {"name": "r²SCAN", "program": "dft", "known_error": "In our tests on 21 metals, its reflectance near 633 nm missed the measured one by 4 percentage points in the median, but by 19 to 28 in copper, TiN and AuAl₂, and in an earlier test by 38 in VN."}, "notes": ["The spectrum is that of independent particles, without local fields or spin–orbit coupling. The free electrons' damping isn't calculated, but taken as 0.1 eV. The transitions between bands are smeared by 0.1 eV, and their lifetimes, which would smooth peaks and dips, are left out.", "A reflectance is a flat surface's at normal incidence, and the colour is that of its mirror reflection in daylight. They and ε are means over polarisations. The film is free-standing and has that mean ε, and the sunlight is AM1.5G. The sphere is far smaller than the wavelength, and a value for a range is a mean over photon energy. The dip is the lowest clear local minimum from 390 to 750 nm, and its place is only rough.", "r²SCAN puts the filled d bands of Cu and Au too high, so any transitions from them begin too low, in a true metal by some tenths of an eV.", "The lowest plasmon is taken as the first energy at which ε₁ rises through zero with an ε₂ under 2, or under 5 if that zero is sharp. The strongest peak of energy loss can lie far higher."], "structure": {"cell": {"a": 11.378, "b": 4.522, "c": 8.917, "beta": 107.18}, "sites": [["Sr", "2a", 0, 0, 0], ["Sr", "4i", 0.3349, 0, 0.3327], ["Cu", "4i", 0.3897, 0, 0.7171], ["Au", "4i", 0.0612, 0, 0.3832], ["Au", "4i", 0.2851, 0, 0.9319]], "relaxed_in": "r²SCAN", "starting_structure": "a calculated one from the Alexandria database"}, "values": {"unscreened_plasma_energy_of_free_electrons_eV": 5.02, "least_unscreened_plasma_energy_over_polarisations_eV": 3.93, "polarisation_of_plasmon_and_onset": "in the direction in which the crystal conducts best", "lowest_plasmon_eV": 7.88, "interband_onset_eV": null, "reflectance_percent": {"450 nm": 44, "550 nm": 45, "633 nm": 48, "650 nm": 47}, "permittivity_at_633_nm": {"ε1": -4.4, "ε2": 11}, "dip_in_reflectance": {"wavelength_nm": 700, "reflectance_percent": 44}, "interband_ε2": {"0.5 eV": 40, "0.75 eV": 15, "1 eV": 6.7, "1.25 eV": 6.8, "1.5 eV": 13, "2 eV": 9.7, "3 eV": 6.9, "5 eV": 4.0}, "plasmonic_quality_−ε1/ε2_at_633_nm": 0.41, "colour_CIELAB": {"L*": 74, "a*": 3, "b*": 3, "C*": 4}, "sunlight_absorbed_by_an_opaque_piece_percent": 43, "daylight_through_a_10_nm_film_percent": 45, "width_of_hyperbolic_range_eV": 0.0, "absorption_of_a_small_sphere_in_water_um2_per_um3": {"400 to 700 nm": 24, "700 to 1350 nm": 13}, "mean_interband_ε2_from_800_to_2500_nm": 14}, "ground_state": {"method": "r²SCAN", "program": "dft", "energy_above_hull_meV_per_atom": 36, "magnetic_order": "none"}, "notes_on_the_results": {"notes": ["The free electrons' plasma energy is 5.02 eV (5.6 at 30° from c, 5.4 along b and 3.9 at 47° from a). The plasmon is given for light polarised in the direction in which the crystal conducts best. That polarisation's ε₁ first rises through zero at 1.35 eV, but with an ε₂ of 14 that is too damped to count as a plasmon. The lowest zero that is sharp, or has little loss, is the plasmon at 7.88 eV.", "Up to 8 eV, the mean ε₂ of the transitions between bands has a local peak of 14 at 1.6 eV. For light polarised in the direction in which the crystal conducts best, the ε₂ of the transitions between bands is already over 1 at 0.3 eV, the lowest energy that is looked at, so no onset is given. A clear window, in which it stays under 1 just above the plasmon, is looked for only where the plasmon lies under 5 eV.", "At 633 nm, by axis, ε is −9.1 + 15i at 27° from c, −7.9 + 14i along b and 4.0 + 3.4i at 45° from a. Depending on the polarisation, the reflectance runs from 19 to 64%, a contrast of 45 points.", "Between 0.5 and 5 eV, a small sphere of it in water absorbs with its most prominent peak at 1.45 eV, where its cross-section for each volume is 23 μm² per μm³ and ε is −3.1 + 3.0i for the polarisation that absorbs most. By 5 eV that cross-section has risen further, to 87. The sphere's plasmon needs ε₁ near −3.5 and a small ε₂.", "From 1.65 eV to 6.43 eV, ε₁ is negative for one polarisation and positive for another, and that is the widest of several such stretches. But to count as hyperbolic it has to be larger in size than ε₂ in both, and no such range is 0.05 eV wide. Within that stretch it comes nearest at 2.16 eV, where ε is −7.7 + 9.6i at 27° from c and 4.4 + 5.1i at 44° from a."]}, "run_times": {"this_property": ["r²SCAN single point with independent-particle optics (9 atoms, 288 k-points, 144-point k-mesh for the optics, 151 bands, k·p interpolation between the k-points): 2.2 min on 4 vCPUs (AMD EPYC)."]}}